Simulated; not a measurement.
{"formula": "Ca2Mg5Zn2Al", "space_group": "P4/mbm", "property": "relaxed structure and formation energy", "method": {"name": "r²SCAN", "program": "dft", "known_error": "On alloys and other crystals with few anions or none in our tests, it missed measured formation enthalpies by 0.05 eV per atom and volumes by 1.5% on average. Its competing phases and elements may have used any of our builds. Put on one zero, their energies agreed within 0.13 meV per atom in nine of ten, but about one magnetic run in fifty ended in another state."}, "notes": ["A learned potential took the relaxation's first steps, and DFT finished it. No distortion of lower symmetry was looked for, except any that an order of spins or orbitals brings, so the crystal may be unstable against one.", "The hull is built from a list of measured and predicted phases of these elements, in the same method. Most of those were relaxed by a learned potential and then loosely by DFT, which in a few left the potential's cell as it was.", "The states at the Fermi level are averaged over about 0.1 eV.", "A label such as Mg1 counts that element's sites, in the structure's order.", "Our list of phases has no other structure of this formula, so none was compared."], "values": {"formation_energy_eV_per_atom": -0.091, "energy_above_hull_meV_per_atom": 84, "cohesive_energy_eV_per_atom": 2.02, "band_gap_eV": 0.0, "states_at_fermi_level_per_eV_per_atom": 0.47, "unenhanced_sommerfeld_coefficient_mJ_per_K2_per_mol_of_atoms": 1.11, "density_g_per_cm3": 2.59, "volume_Å3_per_atom": 23.03, "magnetic_order": "none", "dimensions_of_bonding": 3, "is_polar": false, "nearest_neighbours_Å": {"Mg–Zn": 2.74, "Ca–Zn": 2.98, "Mg–Al": 3.13}, "neighbours": {"Ca": "3 Zn (1 at 2.98 and 2 at 3.05 Å), 10 Mg (4 at 3.43, 2 at 3.45 and 4 at 3.53 Å) and 2 Al at 3.71 Å", "Mg1": "4 Zn at 2.74 Å, 4 Mg at 3.04 Å and 4 Ca at 3.45 Å [icosahedron]", "Mg2": "2 Zn at 2.96 Å, 4 Mg (1 at 3.04, 2 at 3.09 and 1 at 3.31 Å), 2 Al at 3.13 Å and 4 Ca (2 at 3.43 and 2 at 3.53 Å)", "Zn": "6 Mg (2 at 2.74 and 4 at 2.96 Å), 3 Ca (1 at 2.98 and 2 at 3.05 Å) and 1 Zn at 3.13 Å", "Al": "8 Mg at 3.13 Å and 4 Ca at 3.71 Å"}, "lowest_mixture_of_other_formulas": [{"formula": "CaMg2Zn", "space_group": "Cmcm", "share_of_atoms": 0.6, "formation_energy_eV_per_atom": -0.175, "structure_is_from": "OQMD"}, {"formula": "Mg", "share_of_atoms": 0.2}, {"formula": "CaZn2Al2", "space_group": "I4/mmm", "share_of_atoms": 0.125, "formation_energy_eV_per_atom": -0.338, "structure_is_from": "the Materials Project"}, {"formula": "CaAl2", "space_group": "Fd-3m", "share_of_atoms": 0.075, "formation_energy_eV_per_atom": -0.363, "structure_is_from": "the Materials Project"}], "energy_above_that_mixture_meV_per_atom": 84}, "structure": {"cell": {"a": 10.126, "c": 4.492}, "sites": [["Ca", "4g", 0.1828, 0.6828, 0], ["Mg", "2c", 0, 0.5, 0.5], ["Mg", "8j", 0.0626, 0.2062, 0.5], ["Zn", "4g", 0.3906, 0.8906, 0], ["Al", "2a", 0, 0, 0]], "relaxed_in": "r²SCAN", "before_relaxation": {"source": "a calculated one from the Alexandria database", "space_group": "P4/mbm", "cell": {"a": 10.478, "c": 4.282}, "sites": [["Ca", "4g", 0.1793, 0.6793, 0], ["Mg", "2c", 0, 0.5, 0.5], ["Mg", "8j", 0.0614, 0.203, 0.5], ["Zn", "4g", 0.3839, 0.8839, 0], ["Al", "2a", 0, 0, 0]]}}, "notes_on_the_results": {"notes": ["The formation energy is relative to fcc Ca, hcp Mg, hcp Zn and fcc Al.", "No moments survive from a start with parallel spins."]}, "run_times": {"relaxation_and_ground_state": ["The learned potential PET-MAD, first guess at the structure, which DFT may not use (20 atoms): 13 s on 4 vCPUs (AMD EPYC).", "r²SCAN single point, 2 runs (20 atoms): 21 s (72 k-points, light settings) and 56 s (24 k-points, spin-polarised) on 4 vCPUs (Intel Xeon).", "r²SCAN single point (20 atoms, 72 k-points, spin-polarised, light settings): 18 s on 16 vCPUs (Intel Xeon).", "r²SCAN relaxation, 2 runs (20 atoms, 7 steps): 26 s (80 k-points) and 34 s (192 k-points) on 16 vCPUs (Intel Xeon).", "r²SCAN single point with band energies (20 atoms, 108 k-points, bands at 78 k-points): 29 s on 16 vCPUs (Intel Xeon).", "Together these used 35 vCPU-minutes."]}}